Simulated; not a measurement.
{"formula": "TlGa2NpBr6", "space_group": "P2_1/c", "property": "electric field gradients and quadrupole couplings", "method": {"name": "r²SCAN+U (U = 1 eV on Np)", "program": "dft", "known_error": "In our tests on 74 crystals, none a known magnet or with a U, 83 quadrupole couplings lay typically 10% from the measured ones, but small ones can be far off, and in four salts with nearly degenerate d orbitals Fe's Mössbauer splittings were mostly 1.6 to 3 times too large."}, "notes": ["The gradients are for atoms at rest. Vzz is the tensor's principal value of largest size. A coupling is the size of eQVzz/h, for the isotope's tabulated quadrupole moment Q (Stone, IAEA, INDC(NDS)-0833, 2021). A site's number counts its element's sites in the structure's order.", "Spin–orbit coupling is left out, which can move the gradients at and beside Tl and Np. In our tests it moved some heavy elements' by next to nothing, and Bi's in Bi₂Se₃ by over half.", "We haven't compared a gradient at Tl with measurement, so the known error doesn't cover it.", "The gradients are those of the magnetic state, whose order, uneven filling of the orbitals or slight distortion can give a site a gradient or an asymmetry that the structure's symmetry forbids. Where it makes a site's atoms differ, the largest is given. An NQR line leaves out the hyperfine field of that order, which would split it.", "The remaining notes are on the crystal's structure and ground state.", "The ground state's moments on neptunium are the spins alone, without the orbital moments that spin–orbit coupling brings. The real moments on neptunium, and their order, may be quite different, or they may vanish.", "With spin–orbit coupling a gap in r²SCAN+U is usually too narrow, so it needn't be nearer the real one than the gap without.", "r²SCAN+U can choose the wrong magnetic order, or give one to a crystal that really has none."], "caution": "The crystal's structure or ground state is in some doubt; see the notes after the results.", "structure": {"cell": {"a": 7.581, "b": 8.485, "c": 12.949, "beta": 122.22}, "sites": [["Tl", "2a", 0, 0, 0], ["Ga", "4e", 0.2127, 0.0582, 0.7358], ["Np", "2d", 0.5, 0, 0.5], ["Br", "4e", 0.115, 0.1536, 0.4424], ["Br", "4e", 0.2723, 0.705, 0.4126], ["Br", "4e", 0.4449, 0.0785, 0.2649]], "relaxed_in": "r²SCAN+U (U = 1 eV on Np)", "starting_structure": "a calculated one from the Alexandria database"}, "values": {"sites": {"Tl": {"Vzz_1e21_V_per_m2": 4.7, "asymmetry": 0.74}, "Ga": {"Vzz_1e21_V_per_m2": 2.39, "asymmetry": 0.58, "isotope": "69Ga", "quadrupole_coupling_size_MHz": 9.87, "highest_NQR_line_MHz": 5.21}, "Np": {"Vzz_1e21_V_per_m2": null}, "Br1": {"Vzz_1e21_V_per_m2": -7.86, "asymmetry": 0.02, "Vzz_axis": "at 88° to its shortest bond (to Np)", "isotope": "79Br", "quadrupole_coupling_size_MHz": 58.7, "highest_NQR_line_MHz": 29.3}, "Br2": {"Vzz_1e21_V_per_m2": 10.1, "asymmetry": 0.54, "Vzz_axis": "towards a neighbouring Np", "isotope": "79Br", "quadrupole_coupling_size_MHz": 75.7, "highest_NQR_line_MHz": 39.6}, "Br3": {"Vzz_1e21_V_per_m2": -9.71, "asymmetry": 0.65, "Vzz_axis": "at 86° to its shortest bond (to Ga)", "isotope": "79Br", "quadrupole_coupling_size_MHz": 72.5, "highest_NQR_line_MHz": 38.7}}}, "ground_state": {"method": "r²SCAN+U", "program": "dft", "energy_above_hull_meV_per_atom": 106, "magnetic_order": "ferromagnetic", "kind_of_order_is_decided_in_this_method": false}, "notes_on_the_results": {"notes": ["In 10²¹ V/m², Vzz comes out as −11.6 (asymmetry 0.59) at Np. That isn't given as a value, since the f shell may be partly filled, and this calculation can't be relied on for which of its orbitals are filled.", "By Löwdin's projections, Br1's p orbital along the axis of Vzz holds 1.84 electrons, and the two across it 1.74 each on average; Br2's p orbital along the axis of Vzz holds 1.71 electrons, and the two across it 1.83 each on average; Br3's p orbital along the axis of Vzz holds 1.85 electrons, and the two across it 1.74 each on average. These counts move charge from anions to cations, so they compare only between sites with like neighbours, and to about 0.03 electron. In our tests an imbalance of under 0.2 electron followed the gradient poorly.", "The remaining notes are on the crystal's structure and ground state.", "The crystal's relaxation moved far from the starting structure.", "The magnetic order is undecided, since the lowest states are too close to rank with confidence. The spins lie 7.6 Å or more apart and hardly couple, so they would be paramagnetic at all but the lowest temperatures.", "The electrons with a U may settle in several states, and this is the lowest that a search found in this cell."]}, "run_times": {"this_property": ["r²SCAN+U single point with electric field gradients (20 atoms, 64 k-points, spin-polarised): 2.2 min on 16 vCPUs (Intel Xeon).", "r²SCAN+U single point (20 atoms, 64 k-points, spin-polarised): 1.8 min on 16 vCPUs (Intel Xeon).", "Together these used 63 vCPU-minutes."]}}